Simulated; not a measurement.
{"formula": "BaCaCoF6", "space_group": "P-31c", "property": "phonon spectrum", "method": {"name": "harmonic phonons by finite displacements in r²SCAN+U", "program": "Our DFT code for the forces and phonopy 4.13 for the interpolation, with our own scripts for the force constants and sums", "known_error": "In our tests of r²SCAN, 11 of 136 crystals with a measured structure had an imaginary mode, and in 7 crystals whose lowest mode was at 20i to 73i cm⁻¹, VASP's lay within 9 cm⁻¹ of it."}, "notes": ["The force constants are from frozen waves at 4 distinct wavevectors, on a superlattice that is at least 11 Å across.", "The LO–TO splitting is from Born charges and ε∞ found by perturbation theory in our DFT code with PBEsol+U, on the crystal as relaxed in PBEsol+U, with a U of 3.32 eV on Co, so the longitudinal modes and the highest frequency are less sure than the rest.", "The optical frequencies at Γ are without the shift of the longitudinal modes.", "The zone's boundary is listed only where a wave doubles the cell.", "The dispersion's lines are in the reciprocal axes of the conventional cell, and run from Γ up to the wave that doubles the primitive cell. A point with * is interpolated, which is least sure for the lowest branches, and can make a real mode imaginary. At ζ = 0 the longitudinal modes have their shift for that direction.", "A negative frequency is an imaginary one.", "The remaining notes are on the crystal's structure and ground state.", "In our tests on five chlorides and bromides, the gap in r²SCAN with a U was up to 1.5 eV too narrow. We have tested no fluoride, whose gap may be several eV too narrow.", "r²SCAN+U can choose the wrong magnetic order, or give one to a crystal that really has none."], "caution": "Some of these results are doubtful; see the notes after them.", "values": {"has_imaginary_modes": true, "most_imaginary_frequency_cm-1": -26, "most_imaginary_at": "M", "highest_frequency_cm-1": 462, "optical_frequencies_at_gamma_cm-1": [43, 77, 77, 78, 78, 80, 84, 84, 104, 104, 110, 110, 123, 124, 141, 169, 172, 172, 182, 182, 192, 193, 194, 241, 241, 244, 244, 262, 262, 267, 267, 290, 290, 296, 296, 328, 328, 336, 336, 339, 341, 341, 364, 368, 368, 369, 376, 376, 424, 426, 453], "highest_longitudinal_frequency_at_gamma_cm-1": 462, "frequencies_at_zone_boundary_cm-1": {"M": [-26, 31, 40, 51, 65, 70, 72, 77, 84, 88, 102, 108, 108, 112, 123, 135, 144, 151, 151, 169, 174, 177, 179, 179, 187, 210, 210, 223, 240, 242, 265, 266, 267, 271, 296, 301, 315, 318, 327, 330, 331, 340, 349, 354, 356, 358, 370, 374, 379, 388, 402, 422, 435, 447], "L": [29, 29, 52, 52, 54, 54, 73, 73, 86, 86, 107, 107, 110, 110, 129, 129, 151, 151, 152, 152, 172, 172, 183, 183, 202, 202, 217, 217, 242, 242, 265, 265, 271, 271, 302, 302, 311, 311, 328, 328, 337, 337, 344, 344, 359, 359, 375, 375, 384, 384, 417, 417, 437, 437], "A": [42, 42, 42, 42, 56, 56, 91, 91, 91, 91, 99, 99, 104, 104, 104, 104, 138, 138, 177, 177, 177, 177, 177, 177, 201, 201, 242, 242, 242, 242, 264, 264, 264, 264, 293, 293, 293, 293, 328, 328, 338, 338, 338, 338, 366, 366, 373, 373, 373, 373, 425, 425, 455, 455]}, "dispersion_cm-1": {"(ζ, 0, 0)": {"ζ = 0": [0, 0, 0, 43, 77, 77, 78, 78, 80, 84, 86, 104, 104, 110, 123, 124, 131, 141, 169, 172, 176, 182, 182, 192, 193, 194, 241, 241, 244, 244, 262, 262, 267, 267, 290, 292, 296, 296, 328, 328, 336, 339, 341, 341, 364, 368, 369, 369, 376, 376, 424, 426, 453, 462], "ζ = 1/4*": [15, 38, 49, 61, 62, 68, 70, 72, 81, 85, 96, 101, 108, 112, 117, 130, 132, 137, 157, 173, 173, 186, 187, 192, 193, 201, 224, 227, 241, 243, 263, 265, 266, 270, 297, 297, 299, 304, 328, 329, 334, 338, 341, 349, 366, 372, 372, 374, 375, 379, 423, 424, 429, 456], "ζ = 1/2": [-26, 31, 40, 51, 65, 70, 72, 77, 84, 88, 102, 108, 108, 112, 123, 135, 144, 151, 151, 169, 174, 177, 179, 179, 187, 210, 210, 223, 240, 242, 265, 266, 267, 271, 296, 301, 315, 318, 327, 330, 331, 340, 349, 354, 356, 358, 370, 374, 379, 388, 402, 422, 435, 447]}, "(ζ, ζ, 0)": {"ζ = 0": [0, 0, 0, 43, 77, 77, 78, 78, 80, 84, 86, 104, 104, 110, 123, 124, 131, 141, 169, 172, 176, 182, 182, 192, 193, 194, 241, 241, 244, 244, 262, 262, 267, 267, 290, 292, 296, 296, 328, 328, 336, 339, 341, 341, 364, 368, 369, 369, 376, 376, 424, 426, 453, 462], "ζ = 1/3*": [40, 40, 57, 57, 60, 60, 75, 76, 77, 77, 84, 98, 105, 110, 132, 132, 156, 156, 163, 163, 174, 174, 183, 185, 193, 193, 214, 214, 238, 242, 256, 258, 275, 275, 301, 301, 321, 328, 328, 330, 330, 332, 337, 346, 362, 362, 370, 370, 389, 389, 402, 431, 433, 433], "ζ = 1/2": [-26, 31, 40, 51, 65, 70, 72, 77, 84, 88, 102, 108, 108, 112, 123, 135, 144, 151, 151, 169, 174, 177, 179, 179, 187, 210, 210, 223, 240, 242, 265, 266, 267, 271, 296, 301, 315, 318, 327, 330, 331, 340, 349, 354, 356, 358, 370, 374, 379, 388, 402, 422, 435, 447]}, "(0, 0, ζ)": {"ζ = 0": [0, 0, 0, 77, 77, 78, 78, 80, 81, 84, 84, 104, 104, 110, 110, 123, 124, 144, 169, 172, 172, 182, 182, 192, 193, 200, 241, 241, 244, 244, 262, 262, 267, 267, 290, 290, 296, 296, 328, 329, 336, 336, 341, 341, 364, 369, 369, 369, 376, 376, 424, 426, 453, 454], "ζ = 1/4*": [22, 22, 30, 61, 61, 73, 84, 84, 86, 92, 92, 101, 101, 109, 109, 112, 132, 143, 170, 173, 173, 180, 180, 186, 196, 202, 241, 241, 243, 243, 263, 263, 266, 266, 291, 291, 295, 295, 328, 329, 336, 336, 340, 340, 365, 368, 370, 370, 375, 375, 424, 426, 454, 455], "ζ = 1/2": [42, 42, 42, 42, 56, 56, 91, 91, 91, 91, 99, 99, 104, 104, 104, 104, 138, 138, 177, 177, 177, 177, 177, 177, 201, 201, 242, 242, 242, 242, 264, 264, 264, 264, 293, 293, 293, 293, 328, 328, 338, 338, 338, 338, 366, 366, 373, 373, 373, 373, 425, 425, 455, 455]}}, "density_of_states": {"bin_width_cm-1": 25, "percent_of_modes": [1, 5, 8, 7, 6, 6, 5, 8, 5, 4, 7, 3, 4, 11, 8, 4, 3, 4, 1], "percent_imaginary": 0.1}, "mean_frequency_cm-1": null, "zero_point_energy_meV_per_atom": null, "vibrational_entropy_J_per_K_mol_atoms": null, "isochoric_heat_capacity_J_per_K_mol_atoms": null}, "structure": {"cell": {"a": 5.691, "c": 10.96}, "sites": [["Ba", "2b", 0, 0, 0], ["Ca", "2c", "1/3", "2/3", 0.25], ["Co", "2d", "2/3", "1/3", 0.25], ["F", "12i", 0.0252, 0.3758, 0.6456]], "relaxed_in": "r²SCAN+U (U = 2.3 eV on Co)", "starting_structure": "a calculated one from the Alexandria database"}, "ground_state": {"method": "r²SCAN+U", "program": "our DFT code", "energy_above_hull_meV_per_atom": 75, "magnetic_order": "ferromagnetic", "kind_of_order_is_decided_in_this_method": false}, "notes_on_the_results": {"notes": ["There are imaginary modes at 1 of the 4 wavevectors that were calculated. The lowest calculated mode is 26i cm⁻¹ at M. It has 53% of its kinetic energy on Ba and 33% on F, and moves the atoms mostly perpendicular to c. So the crystal would distort at 0 K, unless zero-point motion prevents it. Heat can make such a structure stable, which harmonic phonons can't show.", "The sums over the modes don't count as values, since they need every mode to be real. With every imaginary mode, which is 0.1% of all, taken as a real one of the same size, the sums over the zone give a mean frequency of 226 cm⁻¹, a zero-point energy of 42.0 meV per atom, and at 298 K an entropy of 29.3 and a heat capacity of 22.1 J/(K·mol of atoms). The lowest gap in the spectrum runs from 245 to 254 cm⁻¹.", "The forces are those of its calculated ferromagnetic order at 0 K.", "The remaining notes are on the crystal's structure and ground state.", "The magnetic order is undecided, since the lowest states are too close to rank with confidence."]}, "run_times": {"this_property": ["Our DFT code, r²SCAN+U single point (18 atoms, 4×4×4 k-mesh, spin-polarised): 32 s on 4 vCPUs (AMD EPYC).", "Our DFT code, r²SCAN+U single point, 47 runs (spin-polarised): from 31 s (18 atoms, 4×4×4 k-mesh) to 95 s (36 atoms, 32 k-points) on 16 vCPUs (AMD EPYC), summing to 44 min.", "Our DFT code, PBEsol+U single point, 5 runs (18 atoms, spin-polarised): from 11 s (32 k-points, light settings) to 30 s (196 k-points) on 4 vCPUs (AMD EPYC), summing to 81 s.", "Our DFT code, PBEsol+U search for the lowest filling of the orbitals, 2 runs (18 atoms, 12 k-points, spin-polarised, light settings): 8 to 70 s each on 4 vCPUs (AMD EPYC).", "Our DFT code, PBEsol+U relaxation (18 atoms, 48 k-points, spin-polarised, 5 steps): 12 s on 16 vCPUs (AMD EPYC).", "Our DFT code, PBEsol+U single point with band energies, 2 runs (18 atoms, 196 k-points, spin-polarised): 16 s (bands at 36 k-points) and 16 s (bands at 22 k-points) on 16 vCPUs (AMD EPYC).", "Our DFT code, PBEsol+U DFPT permittivity and Born charges with their ground state (18 atoms, 48 k-points, further k-points of its own for the field's response, spin-polarised): 54 s on 16 vCPUs (AMD EPYC).", "phonopy, phonon spectrum and thermal properties from given force constants (18 atoms): 5 s on 4 vCPUs (AMD EPYC).", "phonopy, phonon density of states from given force constants (18 atoms): 2 s on 4 vCPUs (AMD EPYC).", "phonopy, phonon dispersion from given force constants (18 atoms): 2 s on 4 vCPUs (AMD EPYC).", "Together these used 12 vCPU-hours."]}}